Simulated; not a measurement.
{"formula": "Y4Ga2S", "space_group": "C2/m", "property": "plasma frequency and Fermi velocity", "method": {"name": "r²SCAN", "program": "The DFT code and BoltzTraP2 26.3.1", "known_error": "In our tests on 28 metals, its plasma frequencies missed the measured ones by 13% in the median and were mostly too high, most of all in the magnets Fe and FeSn, at 1.7 and 2.6 times the measured."}, "notes": ["BoltzTraP2 interpolated the bands from 473 irreducible k-points. The sums over the Fermi surface are at 300 K, without spin–orbit coupling. The plasma frequency is Drude's, unscreened. All electrons are taken to have one mean free path λ, which isn't calculated. Correlations that make electrons heavier are left out.", "These are the figures of the magnetic order that is given, and can change much with that order."], "caution": "The crystal's structure or ground state is in some doubt; see the notes after the results.", "structure": {"cell": {"a": 12.041, "b": 4.121, "c": 8.477, "beta": 124.82}, "sites": [["Y", "4i", 0.0857, 0, 0.376], ["Y", "4i", 0.324, 0, 0.9103], ["Ga", "4i", 0.3803, 0, 0.3343], ["S", "2a", 0, 0, 0]], "relaxed_in": "r²SCAN", "starting_structure": "a calculated one from the Alexandria database"}, "values": {"plasma_frequency_eV": 1.92, "rms_fermi_velocity_1e5_m_per_s": 2.74, "resistivity_times_mean_free_path_1e-16_ohm_m2": 39.3, "lowest_plasma_frequency_eV": 1.16, "highest_plasma_frequency_eV": 2.63, "resistivity_times_mean_free_path_along_best_axis_1e-16_ohm_m2": 21.9, "resistivity_times_mean_free_path_along_worst_axis_1e-16_ohm_m2": 91.6}, "ground_state": {"method": "r²SCAN", "program": "dft", "energy_above_hull_meV_per_atom": 35, "magnetic_order": "antiferromagnetic"}, "notes_on_the_results": {"notes": ["The plasma frequency is 2.63 eV along b, 1.66 normal to the bc plane and 1.16 along c, with a root mean square of 1.92. On their own k-mesh, these sums have 0.46 states per eV and atom at the Fermi level.", "The resistivity times λ is 21.9 × 10⁻¹⁶ Ω m² along b, 50.6 at 2° from the normal to the bc plane and 91.6 at 2° from c, with a harmonic mean of 39.3.", "The remaining notes are on the crystal's structure and ground state.", "Only some starts reach its moments, and DFT often gives such a metal moments that the real one lacks, so this one's may not be real."]}, "run_times": {"this_property": ["r²SCAN single point with band energies, 5 runs (14 atoms, 288 k-points, spin-polarised): from 47 s (bands at 69 k-points) to 1.7 min (bands at 473 k-points) on 16 vCPUs, summing to 6.5 min.", "BoltzTraP2, band interpolation and Boltzmann transport, 3 runs (14 atoms, 18 bands): from 3 s (69 irreducible k-points) to 4 s (473 irreducible k-points) on 4 vCPUs (Intel Xeon), summing to 11 s.", "Together these used 1.8 vCPU-hours."]}}